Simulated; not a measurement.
{"formula": "Ca4ScGa5", "space_group": "P4/mmm", "property": "Bader charges", "method": {"name": "r²SCAN, with Bader's analysis of the density", "program": "our DFT code", "known_error": "In our tests on over 100 crystals, our DFT code's and VASP's mean charges of an element differed by 0.01 e in the median, and by about 0.3 e at most, in perchlorates, where our DFT code's match a calculation with all the electrons."}, "notes": ["Sites are numbered by element in the order of the structure's list, and are given only where an element's atoms differ by 0.05 e or more.", "A Bader charge is not an oxidation state: in a salt it's usually smaller, and in an alloy it also counts how the atoms share the space.", "Our own script averages the atoms' charges, and gives any maximum of the density on a bond between two like atoms of a non-metal or metalloid to those atoms.", "Electrons between the atoms, as in an electride, count as an atom's unless the density has a maximum there."], "values": {"mean_charges_e": {"Ca": 1.3, "Sc": 1.41, "Ga": -1.32}, "charges_of_unlike_sites_e": {"Ga1": -1.26, "Ga2": -1.33, "Ga3": -1.34}, "mean_basin_volumes_Å3": {"Ca": 14.7, "Sc": 12.7, "Ga": 31.7}}, "structure": {"cell": {"a": 3.569, "c": 18.065}, "sites": [["Ca", "2g", 0, 0, 0.1892], ["Ca", "2g", 0, 0, 0.3974], ["Sc", "1a", 0, 0, 0], ["Ga", "1d", 0.5, 0.5, 0.5], ["Ga", "2h", 0.5, 0.5, 0.0798], ["Ga", "2h", 0.5, 0.5, 0.2945]], "relaxed_in": "r²SCAN", "starting_structure": "a calculated one from the Alexandria database"}, "ground_state": {"method": "r²SCAN", "program": "our DFT code", "energy_above_hull_meV_per_atom": 55, "magnetic_order": "none"}, "run_times": {"this_property": ["Our DFT code, r²SCAN single point with Bader charges (10 atoms, 392 k-points): 29 s on 4 vCPUs (AMD EPYC)."]}}